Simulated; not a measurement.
{"formula": "K3Cr4O12(PO4)", "space_group": "Cc", "property": "effective masses", "method": {"name": "r²SCAN without spin–orbit coupling or phonons, as the bare bands' conductivity masses, averaged over each edge's carriers at 300 K", "program": "The DFT code and BoltzTraP2 26.3.1"}, "notes": ["A carrier's mass is the harmonic mean over directions.", "The distance to the next band is the least at one k-point, among the states within 0.1 eV of the edge.", "A density-of-states mass gives the effective density of states at 300 K, and can lie under the conductivity mass where a band isn't parabolic.", "Values are capped at 50 mₑ. A heavier mass is only rough, and the interpolation's noise can make it far too light.", "Coordinates of k are in the reciprocal axes of the conventional cell.", "The remaining notes are on the crystal's structure and ground state.", "In a chromate or an alkali metal's vanadate, the gap in r²SCAN can be too wide, as four were by 15 to 23% in our tests."], "caution": "Some of these results are doubtful; see the notes after them.", "structure": {"cell": {"a": 9.48, "b": 11.595, "c": 14.807, "beta": 106.48}, "sites": [["K", "4a", 0, 0.0165, 0], ["K", "4a", 0.0422, 0.4658, 0.0037], ["K", "4a", 0.4853, 0.2323, 0.2293], ["Cr", "4a", 0.1575, 0.4452, 0.2892], ["Cr", "4a", 0.1746, 0.0673, 0.2834], ["Cr", "4a", 0.2692, 0.2324, 0.9869], ["Cr", "4a", 0.2806, 0.2593, 0.6084], ["P", "4a", 0.4477, 0.259, 0.8251], ["O", "4a", 0.0114, 0.3598, 0.3151], ["O", "4a", 0.0675, 0.1471, 0.3499], ["O", "4a", 0.0918, 0.5157, 0.1938], ["O", "4a", 0.097, 0.234, 0.9341], ["O", "4a", 0.1255, 0.1942, 0.5829], ["O", "4a", 0.141, 0.0665, 0.7911], ["O", "4a", 0.1232, 0.11, 0.1768], ["O", "4a", 0.2157, 0.467, 0.8753], ["O", "4a", 0.2682, 0.3776, 0.5508], ["O", "4a", 0.2864, 0.3616, 0.2817], ["O", "4a", 0.3064, 0.3337, 0.0634], ["O", "4a", 0.3137, 0.1104, 0.0371], ["O", "4a", 0.3458, 0.0925, 0.3301], ["O", "4a", 0.3279, 0.2918, 0.7351], ["O", "4a", 0.4042, 0.1792, 0.5888], ["O", "4a", 0.3805, 0.2544, 0.9067]], "relaxed_in": "r²SCAN", "starting_structure": "a calculated one from the Materials Project"}, "values": {"electron_mass_mₑ": 21, "electron_masses_by_direction_mₑ": {"along b": 16, "at 5° from a": 18, "at 5° from the normal to the ab plane": 41}, "electron_density_of_states_mass_mₑ": 13, "effective_density_of_conduction_states_at_300_K_per_cm3": 1.2e+21, "conduction_bottom_at": "Γ", "distance_to_the_next_conduction_band_eV": 0.0, "hole_mass_mₑ": "over 50", "hole_masses_by_direction_mₑ": {"along b": "over 50", "at 16° from the normal to the bc plane": "over 50", "at 16° from c": "over 50"}, "hole_density_of_states_mass_mₑ": 29, "effective_density_of_valence_states_at_300_K_per_cm3": 3.9e+21, "valence_top_at": "zone-boundary point k = (0, 1, 0.5)", "distance_to_the_next_valence_band_eV": 0.0}, "ground_state": {"method": "r²SCAN", "program": "dft", "energy_above_hull_meV_per_atom": 18, "magnetic_order": "none"}, "notes_on_the_results": {"notes": ["The valence band comes within 0.02 eV of its top at Γ too.", "Holes, whose edge lies at the zone-boundary point k = (0, 1, 0.5): 50.0 mₑ along b, 83 at 16° from the normal to the bc plane and 280 at 16° from c, with a harmonic mean of 84. Their band comes within 0.02 eV of that edge at Γ, where the gap counts as direct. Their density-of-states mass, with all bands and valleys, is 28.7 mₑ. Two bands meet at the edge, to within 5 meV.", "The interpolation failed our checks on a uniform k-mesh of 72 points, so these masses are from one of 189, with any finer points near the band edges.", "The remaining notes are on the crystal's structure and ground state.", "The crystal's relaxation moved far from the starting structure."], "on_the_method": {"known_error": "We have no test on bands as narrow as its electrons' and holes', whose masses depend strongly on the functional, and whose real carriers often hop as small polarons."}}, "run_times": {"this_property": ["r²SCAN single point with band energies, 10 runs (48 atoms, 12 k-points): from 14 s (bands at 1 k-point) to 6.6 min (bands at 320 k-points) on 16 vCPUs (AMD EPYC), summing to 27 min.", "BoltzTraP2, band interpolation and Boltzmann transport, 2 runs (48 atoms, 28 bands): 5 s (40 irreducible k-points) and 9 s (436 irreducible k-points) on 4 vCPUs (AMD EPYC).", "Together these used 7.3 vCPU-hours."]}}